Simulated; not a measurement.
{"formula": "TaW3", "space_group": "Cmmm", "property": "relaxed structure and formation energy", "method": {"name": "r²SCAN", "program": "dft", "known_error": "On alloys and other crystals with few anions or none in our tests, it missed measured formation enthalpies by 0.05 eV per atom and volumes by 1.5% on average. Its competing phases and elements may have used one too. Put on one zero, their energies agreed within 0.13 meV per atom in nine of ten, but about one magnetic run in fifty ended in another state."}, "notes": ["A learned potential took the relaxation's first steps, and DFT finished it. No distortion of lower symmetry was looked for, except any that an order of spins or orbitals brings, so the crystal may be unstable against one.", "The values with spin–orbit coupling rest on a further run, with no atom moved. All the others leave it out.", "The hull is built from a list of measured and predicted phases of these elements, in the same method. Most of those were relaxed by a learned potential and then loosely by DFT, which in a few left the potential's cell as it was.", "In our tests the cohesive energies of 22 transition metals missed by 0.4 eV per atom on average, and a compound carries its elements' errors in proportion.", "The states at the Fermi level are averaged over about 0.1 eV.", "A label such as W1 counts that element's sites, in the structure's order.", "The formation energy is relative to bcc Ta and bcc W."], "structure": {"cell": {"a": 3.193, "b": 4.536, "c": 9.019}, "sites": [["Ta", "2a", 0, 0, 0], ["W", "2d", 0, 0, 0.5], ["W", "4l", 0, 0.5, 0.2553]], "relaxed_in": "r²SCAN", "before_relaxation": {"source": "a calculated one from the Alexandria database", "space_group": "Cmmm", "cell": {"a": 3.197, "b": 4.556, "c": 9.087}, "sites": [["Ta", "2a", 0, 0, 0], ["W", "2d", 0, 0, 0.5], ["W", "4l", 0, 0.5, 0.2548]]}}, "values": {"formation_energy_eV_per_atom": -0.059, "energy_above_hull_meV_per_atom": 38, "cohesive_energy_eV_per_atom": 8.02, "band_gap_eV": 0.0, "states_at_fermi_level_per_eV_per_atom": 0.37, "unenhanced_sommerfeld_coefficient_mJ_per_K2_per_mol_of_atoms": 0.87, "density_g_per_cm3": 18.62, "volume_Å3_per_atom": 16.33, "magnetic_order": "none", "formation_energy_with_spin_orbit_eV_per_atom": -0.057, "band_gap_with_spin_orbit_eV": 0.0, "states_at_fermi_level_with_spin_orbit_per_eV_per_atom": 0.38, "dimensions_of_bonding": 3, "is_polar": false, "nearest_neighbours_Å": {"W–W": 2.72, "Ta–Ta": 2.77}, "neighbours": {"Ta": "6 Ta (4 at 2.77 and 2 at 3.19 Å) and 8 W (4 at 2.80 and 4 at 3.23 Å)", "W1": "14 W (8 at 2.72 to 2.77 and 6 at 3.16 to 3.19 Å)", "W2": "10 W (6 at 2.72 to 2.77 and 4 at 3.16 to 3.19 Å) and 4 Ta (2 at 2.80 and 2 at 3.23 Å)"}, "lowest_mixture_of_other_formulas": [{"formula": "TaW5", "space_group": "Cmmm", "share_of_atoms": 0.5, "formation_energy_eV_per_atom": -0.076, "structure_is_from": "Alexandria"}, {"formula": "TaW2", "space_group": "I4/mmm", "share_of_atoms": 0.5, "formation_energy_eV_per_atom": -0.119, "structure_is_from": "OQMD"}], "energy_above_that_mixture_meV_per_atom": 38}, "notes_on_the_results": {"notes": ["Another structure of this formula, one from OQMD in space group Immm, lies 33 meV per atom below the crystal. That structure has a formation energy of −0.092 eV per atom and 16.3 Å³ per atom, and is listed with 4 atoms in its primitive cell. On its own mesh of k-points, that structure's gap is zero in r²SCAN.", "No lower state came from starting with parallel or opposed spins."]}, "run_times": {"relaxation_and_ground_state": ["The learned potential PET-MAD, first guess at the structure, which DFT may not use (4 atoms): 11 s on 4 vCPUs (AMD EPYC).", "r²SCAN single point, 10 runs: from 5 s (4 atoms, 576 k-points, light settings) to 16 s (8 atoms, 242 k-points, spin-polarised, light settings) on 4 vCPUs (AMD EPYC), summing to 95 s.", "r²SCAN single point, 2 runs (8 atoms, spin-polarised, light settings): 8 s (288 k-points) and 11 s (294 k-points) on 16 vCPUs (AMD EPYC).", "r²SCAN relaxation (4 atoms, 512 k-points, 6 steps): 12 s on 4 vCPUs (AMD EPYC).", "r²SCAN relaxation (4 atoms, 3,456 k-points, 5 steps): 15 s on 16 vCPUs (AMD EPYC).", "r²SCAN single point with band energies (4 atoms, 648 k-points, bands at 556 k-points): 23 s on 4 vCPUs (AMD EPYC).", "r²SCAN single point with density of states (4 atoms, 3,087 k-points): 8 s on 16 vCPUs (AMD EPYC).", "r²SCAN+SOC single point with density of states (4 atoms, 3,087 k-points): 26 s on 16 vCPUs (AMD EPYC).", "Together these used 28 vCPU-minutes."]}}